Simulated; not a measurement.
{"formula": "LaCrO4", "space_group": "I4_1/amd", "property": "band gap and magnetic moments under pressure", "method": {"name": "r²SCAN+U (U = 1 eV on Cr), from cells of slightly less and more volume with the shape and atoms relaxed, at 0 K", "program": "dft", "known_error": "In our tests of r²SCAN on nine mostly stiff crystals without moments, the gap's dE/d ln V was on average 1.0 eV from the measured one and its dE/dP 7 meV per GPa, though a soft crystal's error per GPa can be many times that, and those tests say nothing of a magnet's slopes."}, "notes": ["The remaining notes are on the crystal's structure and ground state.", "r²SCAN+U can choose the wrong magnetic order, or give one to a crystal that really has none."], "caution": "Some of these results are doubtful; see the notes after them.", "values": {"gap_slope_with_pressure_meV_per_GPa": 0.9, "gap_slope_with_log_volume_eV": -0.09, "least_direct_gap_slope_with_log_volume_eV": -0.09, "log_moment_slope_with_log_volume": 0.17, "hydrostatic_bulk_modulus_GPa": 109}, "structure": {"origin_choice": 2, "cell": {"a": 7.437, "c": 6.504}, "sites": [["La", "4a", 0, 0.75, 0.125], ["Cr", "4b", 0, 0.25, 0.375], ["O", "16h", 0, 0.0756, 0.2065]], "relaxed_in": "r²SCAN+U (U = 1 eV on Cr)", "starting_structure": "a guess, made by putting other elements into another crystal's structure, and relaxing or resizing it with learned potentials"}, "ground_state": {"method": "r²SCAN+U", "program": "dft", "energy_above_hull_meV_per_atom": 2, "band_gap_eV": 0.5, "magnetic_order": "antiferromagnetic"}, "notes_on_the_results": {"notes": ["With 2% less and more volume (steps of 0.02 in ln V), and the shape and atoms relaxed, in the same magnetic order, the pressure changes by +2.31 and −2.04 GPa, which is a bulk modulus of 109 GPa. Each 1% of volume changes a by 0.44% and c by 0.12%.", "The r²SCAN+U gap changes by +2 meV when squeezed and by −1 meV when stretched, so dE/d ln V is −0.09 eV and dE/dP is 0.9 meV per GPa.", "The gap stays direct, so the least direct gap has nearly the same slope.", "The integral of the spin density's size, which is 0.20 μB per atom, changes by −0.34% when squeezed and by +0.33% when stretched, so d ln m/d ln V is 0.17.", "A slope of under 1 eV in the volume is within the method's error, so even its sign is unsure.", "The remaining notes are on the crystal's structure and ground state.", "In our tests on oxides of tetravalent or pentavalent Cr, so narrow a gap in r²SCAN with a U was typically a quarter of HSE06's. So it may be several times too narrow, though the only one that we could set against measurement was too wide."]}, "run_times": {"this_property": ["r²SCAN+U relaxation in a fixed cell, 5 runs (12 atoms, 6×6×6 k-mesh, spin-polarised): from 13 s (1 step) to 22 s (4 steps) on 16 vCPUs (AMD EPYC), summing to 88 s.", "r²SCAN+U single point with band energies, 3 runs (12 atoms, 6×6×6 k-mesh, bands at 38 k-points, spin-polarised): 13 to 14 s each on 16 vCPUs (AMD EPYC), summing to 41 s.", "Together these used 34 vCPU-minutes."]}}